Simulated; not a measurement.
{"formula": "Zn7Al", "space_group": "I4/mmm", "property": "optical response and colour of a metal", "method": {"name": "r²SCAN", "program": "dft", "known_error": "In our tests on 21 metals, its reflectance near 633 nm missed the measured one by 4 percentage points in the median, but by 19 to 28 in copper, TiN and AuAl₂, and in an earlier test by 38 in VN."}, "notes": ["The spectrum is that of independent particles, without local fields or spin–orbit coupling. The free electrons' damping isn't calculated, but taken as 0.1 eV. The transitions between bands are smeared by 0.1 eV, and their lifetimes, which would smooth peaks and dips, are left out.", "A reflectance is a flat surface's at normal incidence, and the colour is that of its mirror reflection in daylight. They and ε are means over polarisations. The film is free-standing and has that mean ε, and the sunlight is AM1.5G. The sphere is far smaller than the wavelength, and a value for a range is a mean over photon energy. The dip is the lowest clear local minimum from 390 to 750 nm, and its place is only rough.", "The lowest plasmon is taken as the first energy at which ε₁ rises through zero with an ε₂ under 2, or under 5 if that zero is sharp. The strongest peak of energy loss can lie far higher. Over 8 eV ε₁ often grazes zero, so the plasmon can be many eV wide, and another zero could have counted. Its energy hasn't been tested against measurement."], "values": {"unscreened_plasma_energy_of_free_electrons_eV": 11.3, "least_unscreened_plasma_energy_over_polarisations_eV": 10.97, "polarisation_of_plasmon_and_onset": "none, as they are those of the mean ε", "lowest_plasmon_eV": 12.63, "interband_onset_eV": null, "reflectance_percent": {"450 nm": 72, "550 nm": 90, "633 nm": 96, "650 nm": 96}, "permittivity_at_633_nm": {"ε1": -34, "ε2": 4.4}, "dip_in_reflectance": {"wavelength_nm": 470, "reflectance_percent": 72}, "interband_ε2": {"0.5 eV": 156, "0.75 eV": 36, "1 eV": 14, "1.25 eV": 7.4, "1.5 eV": 4.6, "2 eV": 2.7, "3 eV": 14, "5 eV": 1.6}, "plasmonic_quality_−ε1/ε2_at_633_nm": 7.8, "colour_CIELAB": {"L*": 95, "a*": 3, "b*": 12, "C*": 12}, "sunlight_absorbed_by_an_opaque_piece_percent": 8, "daylight_through_a_10_nm_film_percent": 27, "width_of_hyperbolic_range_eV": 0.0, "absorption_of_a_small_sphere_in_water_um2_per_um3": {"400 to 700 nm": 7.5, "700 to 1350 nm": 0.28}, "mean_interband_ε2_from_800_to_2500_nm": 29}, "structure": {"cell": {"a": 3.877, "c": 15.534}, "sites": [["Zn", "2a", 0, 0, 0], ["Zn", "4e", 0, 0, 0.2503], ["Zn", "8g", 0, 0.5, 0.1267], ["Al", "2b", 0, 0, 0.5]], "relaxed_in": "r²SCAN", "starting_structure": "a calculated one from the Alexandria database"}, "ground_state": {"method": "r²SCAN", "program": "dft", "energy_above_hull_meV_per_atom": 36, "magnetic_order": "none"}, "notes_on_the_results": {"notes": ["The free electrons' plasma energy is 11.30 eV (11.5 across c and 11.0 along c). With the transitions between bands, the lowest plasmon lies at 12.63 eV, where the mean ε₁ rises through zero and ε₂, with the free electrons' part, is 0.71.", "Up to 8 eV, the mean ε₂ of the transitions between bands has a local peak of 16 at 2.8 eV. It is already over 1 at 0.3 eV, the lowest energy that is looked at, so no onset is given. A clear window, in which it stays under 1 just above the plasmon, is looked for only where the plasmon lies under 5 eV.", "Between 0.5 and 5 eV, a small sphere of it in water absorbs with its most prominent peak at 2.51 eV, where its cross-section for each volume is 13 μm² per μm³ and ε is −13 + 13i for the polarisation that absorbs most. By 5 eV that cross-section has risen further, to 55. The sphere's plasmon needs ε₁ near −3.5 and a small ε₂."]}, "run_times": {"this_property": ["r²SCAN single point with independent-particle optics (8 atoms, 512 k-points, 84 bands, k·p interpolation between the k-points): 48 s on 4 vCPUs (Intel Xeon)."]}}